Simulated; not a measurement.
{"formula": "Ti2CoIr2AuAl2", "space_group": "P-4m2", "property": "relaxed structure and formation energy", "method": {"name": "r²SCAN", "program": "dft", "known_error": "On magnetic metals in our tests, it missed measured formation enthalpies by 0.08 eV per atom and volumes by 2% on average. Its competing phases and elements may have used any of our builds. Put on one zero, their energies agreed within 0.13 meV per atom in nine of ten, but about one magnetic run in fifty ended in another state."}, "notes": ["A learned potential took the relaxation's first steps, and DFT finished it. No distortion of lower symmetry was looked for, except any that an order of spins or orbitals brings, so the crystal may be unstable against one.", "The values with spin–orbit coupling rest on a further run, with no atom moved and the spins started along c. All the others leave it out.", "The hull is built from a list of measured and predicted phases of these elements, in the same method. Most of those were relaxed by a learned potential and then loosely by DFT, which in a few left the potential's cell as it was.", "In our tests the cohesive energies of 22 transition metals missed by 0.4 eV per atom on average, and a compound carries its elements' errors in proportion.", "The states at the Fermi level are averaged over about 0.1 eV.", "A label such as Ir1 counts that element's sites, in the structure's order.", "Our list of phases has no other structure of this formula, so none was compared.", "r²SCAN puts the magnetic metals Cr, Fe and Co too low in energy beside many of their compounds, so one that has been made can seem unstable, most of all where that element is among its competing phases. In our tests, the formation energies of CoSb, Co₂P, Zr₂Co, HfCo₂, FeGe, FeSi and Cr₃Si lay about 0.1 to 0.2 eV per atom above measured ones, but those of Pt's alloys with Cr or Fe (CrPt₃, FePt, FePt₃ and Fe₃Pt) lay about as far below.", "r²SCAN can give a metal moments that are too large, or that the real one lacks, and can choose the wrong order."], "caution": "Some of these results are doubtful; see the notes after them.", "structure": {"cell": {"a": 4.281, "c": 6.304}, "sites": [["Ti", "2g", 0, 0.5, 0.2354], ["Co", "1a", 0, 0, 0], ["Ir", "1b", 0.5, 0.5, 0], ["Ir", "1d", 0, 0, 0.5], ["Au", "1c", 0.5, 0.5, 0.5], ["Al", "2g", 0, 0.5, 0.7607]], "relaxed_in": "r²SCAN", "before_relaxation": {"source": "a calculated one from the Open Quantum Materials Database", "space_group": "P-4m2", "cell": {"a": 4.3, "c": 6.331}, "sites": [["Ti", "2g", 0, 0.5, 0.2348], ["Co", "1a", 0, 0, 0], ["Ir", "1b", 0.5, 0.5, 0], ["Ir", "1d", 0, 0, 0.5], ["Au", "1c", 0.5, 0.5, 0.5], ["Al", "2g", 0, 0.5, 0.7589]]}}, "values": {"formation_energy_eV_per_atom": -0.765, "energy_above_hull_meV_per_atom": 89, "cohesive_energy_eV_per_atom": 5.63, "band_gap_eV": 0.0, "states_at_fermi_level_per_eV_per_atom": 0.52, "unenhanced_sommerfeld_coefficient_mJ_per_K2_per_mol_of_atoms": 1.23, "density_g_per_cm3": 11.36, "volume_Å3_per_atom": 14.44, "magnetic_order": "ferromagnetic", "kind_of_order_is_decided_in_this_method": false, "net_moment_μB_per_formula_unit": 1.96, "formation_energy_with_spin_orbit_eV_per_atom": -0.766, "band_gap_with_spin_orbit_eV": 0.0, "states_at_fermi_level_with_spin_orbit_per_eV_per_atom": 0.51, "dimensions_of_bonding": 3, "is_polar": false, "nearest_neighbours_Å": {"Ti–Co": 2.6, "Ti–Ir": 2.6, "Co–Al": 2.62, "Ir–Al": 2.62, "Au–Al": 2.7}, "neighbours": {"Ti": "2 Co at 2.60 Å, 4 Ir (2 at 2.60 and 2 at 2.71 Å), 2 Au at 2.71 Å and 5 Al (1 at 2.99 and 4 at 3.03 Å)", "Co": "4 Ti at 2.60 Å, 4 Al at 2.62 Å and 4 Ir at 3.03 Å", "Ir1": "4 Ti at 2.60 Å, 4 Al at 2.62 Å and 4 Co at 3.03 Å", "Ir2": "4 Al at 2.70 Å, 4 Ti at 2.71 Å and 4 Au at 3.03 Å", "Au": "4 Al at 2.70 Å, 4 Ti at 2.71 Å and 4 Ir at 3.03 Å", "Al": "2 Co at 2.62 Å, 4 Ir (2 at 2.62 and 2 at 2.70 Å), 2 Au at 2.70 Å and 5 Ti (1 at 2.99 and 4 at 3.03 Å)"}, "lowest_mixture_of_other_formulas": [{"formula": "TiCoIrAl", "space_group": "F-43m", "share_of_atoms": 0.5, "formation_energy_eV_per_atom": -0.901, "structure_is_from": "Alexandria"}, {"formula": "TiAu2", "space_group": "Cmcm", "share_of_atoms": 0.188, "formation_energy_eV_per_atom": -0.489, "structure_is_from": "our own calculations"}, {"formula": "Ir2TiAl", "space_group": "I4/mmm", "share_of_atoms": 0.125, "formation_energy_eV_per_atom": -1.078, "structure_is_from": "OQMD"}, {"formula": "Ti8Ir7Al15", "space_group": "Imm2", "share_of_atoms": 0.117, "formation_energy_eV_per_atom": -0.896, "structure_is_by_analogy": true}, {"formula": "IrAl", "space_group": "Pm-3m", "share_of_atoms": 0.07, "formation_energy_eV_per_atom": -1.037, "structure_is_from": "the Materials Project"}], "energy_above_that_mixture_meV_per_atom": 89}, "notes_on_the_results": {"notes": ["The formation energy is relative to ω-Ti (lower in r²SCAN than its usual form), ferromagnetic fcc Co (lower in r²SCAN than its usual form), fcc Ir, fcc Au and fcc Al.", "The magnetic order is undecided, since the lowest states are too close to rank with confidence."]}, "run_times": {"relaxation_and_ground_state": ["The learned potential PET-OMat, first guess at the structure, which DFT may not use (8 atoms): 8 s on 4 vCPUs (AMD EPYC).", "r²SCAN single point, 10 runs: from 16 s (8 atoms, 72 k-points, spin-polarised) to 86 s (8 atoms, 720 k-points, spin-polarised) on 4 vCPUs (Intel Xeon), summing to 7.5 min.", "r²SCAN single point, 4 runs (spin-polarised): from 20 s (32 atoms, 100 k-points, light settings) to 39 s (16 atoms, 256 k-points, light settings) on 16 vCPUs, summing to 1.9 min.", "r²SCAN relaxation, 2 runs (spin-polarised): 8 s (8 atoms, 288 k-points, 4 steps) and 61 s (16 atoms, 360 k-points, 5 steps) on 16 vCPUs.", "r²SCAN single point with band energies (8 atoms, 720 k-points, bands at 186 k-points, spin-polarised): 28 s on 16 vCPUs (Intel Xeon).", "r²SCAN single point with density of states (8 atoms, 245 k-points, 1,960-point k-mesh for the density of states, spin-polarised): 20 s on 16 vCPUs (Intel Xeon).", "r²SCAN+SOC single point with density of states (8 atoms, 245 k-points, 1,960-point k-mesh for the density of states): 54 s on 16 vCPUs (Intel Xeon).", "Together these used 1.8 vCPU-hours."]}}